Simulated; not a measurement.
{"formula": "Pd3Cu2Au6", "space_group": "P-1", "property": "relaxed structure and formation energy", "method": {"name": "r²SCAN", "program": "dft", "known_error": "On alloys and other crystals with few anions or none in our tests, it missed measured formation enthalpies by 0.05 eV per atom and volumes by 1.5% on average. Its competing phases and elements may have used any of our builds. Put on one zero, their energies agreed within 0.13 meV per atom in nine of ten, but about one magnetic run in fifty ended in another state."}, "notes": ["A learned potential took the relaxation's first steps, and DFT finished it. No distortion of lower symmetry was looked for, except any that an order of spins or orbitals brings, so the crystal may be unstable against one.", "The values with spin–orbit coupling rest on a further run, with no atom moved. All the others leave it out.", "The hull is built from a list of measured and predicted phases of these elements, in the same method. Most of those were relaxed by a learned potential and then loosely by DFT, which in a few left the potential's cell as it was.", "In our tests the cohesive energies of 22 transition metals missed by 0.4 eV per atom on average, and a compound carries its elements' errors in proportion.", "The states at the Fermi level are averaged over about 0.1 eV.", "A label such as Pd1 counts that element's sites, in the structure's order.", "The formation energy is relative to fcc Pd (ferromagnetic in r²SCAN, unlike the real metal; the moments lower that metal by about 10 meV per Pd atom), fcc Cu and fcc Au.", "Our list of phases has no other structure of this formula, so none was compared."], "structure": {"cell": {"a": 4.884, "b": 6.218, "c": 6.333, "alpha": 107.71, "beta": 97.06, "gamma": 104.15}, "sites": [["Pd", "1a", 0, 0, 0], ["Pd", "2i", 0.2768, 0.1033, 0.4557], ["Cu", "2i", 0.3634, 0.4525, 0.2774], ["Au", "2i", 0.089, 0.3618, 0.8176], ["Au", "2i", 0.1886, 0.7243, 0.6332], ["Au", "2i", 0.4571, 0.8128, 0.0927]], "relaxed_in": "r²SCAN", "before_relaxation": {"source": "a calculated one from the Alexandria database", "space_group": "P-1", "cell": {"a": 5.008, "b": 6.236, "c": 6.383, "alpha": 107.77, "beta": 97.22, "gamma": 103.89}, "sites": [["Pd", "1a", 0, 0, 0], ["Pd", "2i", 0.2777, 0.1044, 0.4549], ["Cu", "2i", 0.3632, 0.4519, 0.2764], ["Au", "2i", 0.0877, 0.3603, 0.8173], ["Au", "2i", 0.1893, 0.7257, 0.6328], ["Au", "2i", 0.4568, 0.8116, 0.0924]]}}, "values": {"formation_energy_eV_per_atom": -0.085, "energy_above_hull_meV_per_atom": 30, "cohesive_energy_eV_per_atom": 3.78, "band_gap_eV": 0.0, "states_at_fermi_level_per_eV_per_atom": 0.29, "unenhanced_sommerfeld_coefficient_mJ_per_K2_per_mol_of_atoms": 0.68, "density_g_per_cm3": 15.58, "volume_Å3_per_atom": 15.77, "magnetic_order": "none", "formation_energy_with_spin_orbit_eV_per_atom": -0.095, "band_gap_with_spin_orbit_eV": 0.0, "states_at_fermi_level_with_spin_orbit_per_eV_per_atom": 0.3, "dimensions_of_bonding": 3, "is_polar": false, "nearest_neighbours_Å": {"Pd–Cu": 2.71, "Cu–Au": 2.74, "Pd–Au": 2.76, "Au–Au": 2.77}, "neighbours": {"Pd1": "8 Au (2 at 2.79, 2 at 2.83 and 4 at 2.84 Å), 2 Cu at 2.82 Å and 2 Pd at 2.84 Å [cuboctahedron]", "Pd2": "2 Cu at 2.71 and 2.76 Å, 7 Au at 2.76 to 2.87 Å and 3 Pd (1 at 2.84, 1 at 2.87 and 1 at 2.90 Å) [cuboctahedron]", "Cu": "3 Pd (1 at 2.71, 1 at 2.76 and 1 at 2.82 Å), 8 Au at 2.74 to 2.87 Å and 1 Cu at 2.79 Å [cuboctahedron]", "Au1": "6 Au at 2.77 to 2.84 Å, 3 Pd (1 at 2.77, 1 at 2.79 and 1 at 2.87 Å) and 3 Cu (1 at 2.81, 1 at 2.86 and 1 at 2.87 Å) [cuboctahedron]", "Au2": "3 Cu (1 at 2.74, 1 at 2.75 and 1 at 2.85 Å), 4 Pd at 2.76 to 2.87 Å and 5 Au (2 at 2.81, 2 at 2.84 and 1 at 2.87 Å) [cuboctahedron]", "Au3": "6 Au at 2.77 to 2.88 Å, 2 Cu at 2.80 Å and 4 Pd (2 at 2.83 and 2 at 2.84 Å) [cuboctahedron]"}, "lowest_mixture_of_other_formulas": [{"formula": "Pd3Au8", "space_group": "C2/m", "share_of_atoms": 0.6, "formation_energy_eV_per_atom": -0.099, "structure_is_from": "Alexandria"}, {"formula": "PdCu2Au", "space_group": "I4/mmm", "share_of_atoms": 0.327, "formation_energy_eV_per_atom": -0.14, "structure_is_from": "OQMD"}, {"formula": "Pd3Cu2Au3", "space_group": "Immm", "share_of_atoms": 0.073, "formation_energy_eV_per_atom": -0.138, "structure_is_from": "OQMD"}], "energy_above_that_mixture_meV_per_atom": 30}, "notes_on_the_results": {"notes": ["No lower state came from starting with parallel spins."]}, "run_times": {"relaxation_and_ground_state": ["The learned potential PET-MAD, first guess at the structure, which DFT may not use (11 atoms): 9 s on 4 vCPUs (AMD EPYC).", "r²SCAN single point (11 atoms, 60 k-points, spin-polarised): 24 s on 4 vCPUs (AMD EPYC).", "r²SCAN single point, 4 runs (11 atoms): from 9 s (200 k-points, light settings) to 26 s (560 k-points) on 16 vCPUs (AMD EPYC), summing to 74 s.", "r²SCAN relaxation, 2 runs (11 atoms): 25 s (240 k-points, 7 steps) and 38 s (560 k-points, 4 steps) on 16 vCPUs (AMD EPYC).", "r²SCAN single point with band energies (11 atoms, 288 k-points, bands at 742 k-points): 30 s on 16 vCPUs (AMD EPYC).", "r²SCAN single point with density of states (11 atoms, 120 k-points, 960-point k-mesh for the density of states): 17 s on 16 vCPUs (AMD EPYC).", "r²SCAN+SOC single point with density of states (11 atoms, 120 k-points, 960-point k-mesh for the density of states): 1.8 min on 16 vCPUs (Intel Xeon).", "Together these used 80 vCPU-minutes."]}}